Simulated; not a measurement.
{"property": "core-level binding energies and their shifts (XPS)", "surface": "bare monoclinic HfO₂(-111)", "species": "H2O2 (hydrogen peroxide), after a reaction on the surface. It is split into HO2 (bonded to the surface's Hf) and H (bonded to the surface's O). Within the adsorbate 1 O–H bond opened.", "structure_from": "r²SCAN+rVV10 in our DFT code relaxed it, after a search with a learned potential. That search was for the whole adsorbate and met this product on the way, so other products may lie lower, and the barrier to it wasn't calculated. In that functional it lies at -2.32 eV from the clean slab and the free adsorbate.", "series": ["Core levels of the products of the adsorption of oxidants on bare monoclinic HfO₂(-111), changing the oxidant", "Core levels of the products of the adsorption of H2O2 on bare oxides, changing the oxide", "Core levels of the products of the adsorption of H2O2 on monoclinic HfO₂(-111), changing how the surface is ended"], "slab": "The slab was cut from the bulk crystal, with 3 trilayers, of which the lowest is held. Its back is bare and relaxed. Here its cell has 74 O, 36 Hf and 2 H in all, on 1.31 nm², which makes 0.76 of the added species per nm².", "definition": "A binding energy is the energy that takes one electron out of that atom's core shell, with the other electrons relaxed and the nuclei held, as in the main line of an X-ray photoelectron spectrum (XPS). It counts from the clean face's vacuum level, with the substrate's own lines held where they are on the clean face, as spectra are aligned in practice. A measured spectrum counts from the sample's Fermi level, and so lies several eV lower, so it's the distances between the lines here, the substrate's included, that compare with one. A shift is this line less the other, so that a positive one is a higher binding energy. Its initial-state part is the change in the depth of the shell's Kohn–Sham level without a hole, and its final-state part is the rest, which is negative where the hole is better screened. Satellites, multiplets and vibrations are left out.", "method": "Plane-wave PAW DFT in VASP 6.6.1, in r²SCAN, HSE06 and PBEsol, all on that one structure, with a cutoff of 450 eV, real-space projectors, Gaussian smearing of 0.05 eV, the Γ point, and the Coulomb kernel cut off across the vacuum. The PAW files are O, Hf_sv_GW and H. Each energy is the difference of two self-consistent total energies, with and without the hole (ΔSCF). The hole is spherical and has no spin, and the rest of the core is frozen. The runs have no spin. The electron leaves the slab. Our own classical correction turns the thin slab, with a hole in every cell, into a thick solid with one hole. It treats the hole as a charge in a layered dielectric (after Komsa and Pasquarello, Phys. Rev. Lett. 110, 095505, 2013), whose permittivity is the slab's own answer to a field in r²SCAN. With a hole the bands' fillings are held, with few or no empty bands, so VASP's warnings of too few bands and of their order are expected. The energy is minimised until a step gains under 3 meV, or for at most 16 steps (twice, if those still gain over 30), in PBEsol from the ground state's orbitals, and then in each other functional from the last one's. That aims at the state which grows out of the ground state, though where the hole pulls an empty level down, electrons can drift into it. Charges are Bader's, from critic2, and count the hole's own. They're only a rough guide to a shift, since a hole makes its atom's basin swell, and the border between two atoms of one element moves easily. So a species' gain of Bader electrons overstates what the hole draws from the slab, most of all where its atom is bonded to the surface. A bond here is a distance within about 0.4 Å of the sum of two covalent radii.", "scale": "The calculation gives only differences, so each functional is made to match one measured line of each element, which no shift depends on: O 1s at 539.9 eV in H2O gas (as given by Ozaki et al., 2016); Hf 4f7/2 at 14.2 eV from the Fermi level in hafnium (as given by the X-Ray Data Booklet), with HSE06 made to match r²SCAN on HfCl4 gas instead. ", "known_errors": "Our lab check was on OH, water and small molecules on oxides, half of them on TiO₂. r²SCAN missed 14 measured shifts between two lines of one element in one sample by 0.30 eV on average, or 11% of their mean size (HSE06 by 0.31 eV and PBEsol by 0.29 eV), and by 1.1 at most, and had the right sign in 14 of the 14 of 0.2 eV or more. It missed 4 distances between lines of unlike elements by 0.34 eV on average, or 0.16% (HSE06 by 0.26 eV and PBEsol by 0.53 eV), and by 0.5 at most. That met our own marks. It had no case like this one, with such a species on this sort of substrate, so these values' errors may be larger. A transition metal's own line in a compound is less sure: r²SCAN missed 6 measured shifts of Ti, Cr, Fe and Co between gases by 0.45 eV on average, or 18% (HSE06 by 0.30 eV). The scale of Hf is set in a metallic crystal, and carries over to other materials less well. On such scales r²SCAN's binding energies of gases were off from measurements by -0.1 to +0.1 eV for Sn, -1.2 to -0.3 eV for Ti, -1.1 to -0.3 eV for Cr, +0.3 to +0.4 eV for Fe and +0.2 to +0.9 eV for Co (at most 0.3%), and no other element was tested. A distance between such a line and another element's has that error too, and shifts between like compounds should be surer. On the molecules by which we chose the PAW files, r²SCAN's shifts differed on average from those of all-electron PySCF, whose whole core relaxes, by 0.03 eV for O (2%; 8 molecules; 0.05 eV in the final-state part alone) and 0.04 eV for Hf (2%; 3 molecules; 0.25 eV in the final-state part alone). In tests on a few insulators and semiconductors, a line moved by 0.03 eV on average and 0.16 at most with the holes twice as far apart, at the same coverage (21 holes, in PBEsol); by 0.03 eV on average and 0.10 at most with a thicker slab (9 holes, in PBEsol); by 0.01 eV on average and 0.08 at most with a finer k-mesh (15 holes, in PBEsol); by 0.03 eV on average and 0.13 at most with a cutoff of 600 eV and exact projectors (9 holes, in r²SCAN). Between our thin slabs of one compound, the distance of the substrate's own lines from each other varies by up to about 0.4 eV (0.7 in SrTiO₃). No shift of a surface species from a free molecule was checked against measurements, and such a one also has the error of the face's vacuum level. The lines are for this coverage, and include the field of the species in the other cells. In three PBEsol tests outside metals, a quarter of the coverage moved a line by 0.14 to 0.37 eV, or 14 to 27% of the species' change to the vacuum level. A line also depends on its structure: bonds 0.02 Å shorter moved one molecule's Hf 4f by 0.22 eV.", "substrate": {"about": "Its own lines are of a hole on one atom near the clean slab's middle, which is only 4 Å under its outermost atoms, moved by their initial-state shifts to the mean of that element's atoms there.", "binding_energy_eV": {"Hf 4f7/2": {"r²SCAN": 21.57, "HSE06": 21.54, "PBEsol": 21.24}, "O 1s": {"r²SCAN": 535.48, "HSE06": 535.48, "PBEsol": 535.65}}, "standard_deviation_of_those_atoms'_levels_in_r²SCAN_eV": {"Hf": 0.1, "O": 0.33}, "electronic_permittivity_in_the_slab's_middle_in_r²SCAN": 4.5, "change_of_the_vacuum_level_from_the_clean_face's_in_r²SCAN_eV": -0.26}, "lines": [{"line": "O 1s", "atom": "O1", "which_is": "O in HO2, bonded to O, and to 2 Hf of the surface", "atoms_like_it_with_itself": 1, "bond_lengths_ang": {"O": [1.48], "surface Hf": [2.19, 2.65]}, "height_over_the_clean_face's_outermost_heavy_atom_ang": 0.3, "doubt": "Its energy was slow to settle, probably as electrons drifted into a level that the hole pulls down. So every functional's value may include some or all of that transfer, and a measured line may be split, or lie higher. ", "binding_energy_eV": {"r²SCAN": 537.36, "HSE06": 537.51, "PBEsol": 537.45}, "shifts": [{"from": "the substrate's own line", "eV": {"r²SCAN": 1.88, "HSE06": 2.02, "PBEsol": 1.8}, "initial-state_part_in_r²SCAN_eV": 1.35, "final-state_part_in_r²SCAN_eV": 0.53}, {"from": "free H2O2's O bonded to H and O", "eV": {"r²SCAN": -3.51, "HSE06": -3.39, "PBEsol": -3.52}, "initial-state_part_in_r²SCAN_eV": -0.32, "final-state_part_in_r²SCAN_eV": -3.19}], "in_r²SCAN": {"bader_charge_without_and_with_the_hole_e": [-0.64, -0.34], "species'_gain_of_bader_electrons_with_the_hole": 0.41, "correction_for_the_hole's_images_already_included_eV": 2.3}}, {"line": "O 1s", "atom": "O2", "which_is": "O in HO2, bonded to H and O, and to Hf of the surface", "atoms_like_it_with_itself": 1, "bond_lengths_ang": {"H": [0.98], "O": [1.48], "surface Hf": [2.34]}, "height_over_the_clean_face's_outermost_heavy_atom_ang": 1.0, "doubt": "Its energy was slow to settle, probably as electrons drifted into a level that the hole pulls down. So every functional's value may include some or all of that transfer, and a measured line may be split, or lie higher. ", "binding_energy_eV": {"r²SCAN": 538.77, "HSE06": 538.86, "PBEsol": 538.8}, "shifts": [{"from": "the substrate's own line", "eV": {"r²SCAN": 3.28, "HSE06": 3.37, "PBEsol": 3.15}, "initial-state_part_in_r²SCAN_eV": 2.5, "final-state_part_in_r²SCAN_eV": 0.78}, {"from": "free H2O2's O bonded to H and O", "eV": {"r²SCAN": -2.11, "HSE06": -2.04, "PBEsol": -2.17}, "initial-state_part_in_r²SCAN_eV": 0.83, "final-state_part_in_r²SCAN_eV": -2.94}], "in_r²SCAN": {"bader_charge_without_and_with_the_hole_e": [-0.75, -0.52], "species'_gain_of_bader_electrons_with_the_hole": 0.4, "correction_for_the_hole's_images_already_included_eV": 2.35}}, {"line": "Hf 4f7/2", "atom": "Hf3", "which_is": "surface Hf bonded to 7 O, and to O of the species", "atoms_like_it_with_itself": 1, "bond_lengths_ang": {"O": "2.05 to 2.26", "species O": [2.65]}, "height_over_the_clean_face's_outermost_heavy_atom_ang": -1.5, "binding_energy_eV": {"r²SCAN": 21.74, "HSE06": 21.72, "PBEsol": 21.39}, "shifts": [{"from": "the substrate's own line", "eV": {"r²SCAN": 0.17, "HSE06": 0.18, "PBEsol": 0.15}, "initial-state_part_in_r²SCAN_eV": 0.08, "final-state_part_in_r²SCAN_eV": 0.09}], "in_r²SCAN": {"bader_charge_without_and_with_the_hole_e": [2.65, 2.79], "correction_for_the_hole's_images_already_included_eV": 2.15}}, {"line": "O 1s", "atom": "O4", "which_is": "surface O bonded to H and 2 Hf", "atoms_like_it_with_itself": 1, "bond_lengths_ang": {"H": [0.96], "Hf": [2.15, 2.17]}, "height_over_the_clean_face's_outermost_heavy_atom_ang": 0.1, "binding_energy_eV": {"r²SCAN": 537.19, "HSE06": 537.19, "PBEsol": 537.21}, "shifts": [{"from": "the substrate's own line", "eV": {"r²SCAN": 1.71, "HSE06": 1.7, "PBEsol": 1.56}, "initial-state_part_in_r²SCAN_eV": 0.52, "final-state_part_in_r²SCAN_eV": 1.19}], "in_r²SCAN": {"bader_charge_without_and_with_the_hole_e": [-1.31, -0.81], "correction_for_the_hole's_images_already_included_eV": 2.3}}, {"line": "Hf 4f7/2", "atom": "Hf5", "which_is": "surface Hf bonded to 6 O, and to O of the species", "atoms_like_it_with_itself": 2, "bond_lengths_ang": {"O": [1.97, 2.05, 2.11, 2.24, 2.25, 2.35], "species O": [2.34]}, "height_over_the_clean_face's_outermost_heavy_atom_ang": -0.8, "binding_energy_eV": {"r²SCAN": 21.51, "HSE06": 21.49, "PBEsol": 21.19}, "shifts": [{"from": "the substrate's own line", "eV": {"r²SCAN": -0.06, "HSE06": -0.05, "PBEsol": -0.05}, "initial-state_part_in_r²SCAN_eV": -0.22, "final-state_part_in_r²SCAN_eV": 0.16}], "in_r²SCAN": {"bader_charge_without_and_with_the_hole_e": [2.64, 2.79], "range_of_the_like_atoms'_initial-state_shifts_from_this_one_eV": [0.0, 0.17], "correction_for_the_hole's_images_already_included_eV": 2.19}}], "agreement_of_the_functionals": {"shifts_whose_sign_they_agree_on": 6, "shifts_whose_sign_they_disagree_on": 0, "other_shifts_within_0.1_eV_of_zero_in_one_or_more": 1, "their_mean_span": "0.13 eV, or 7% of the shifts' mean size"}, "clean_face's_top_atoms'_binding_energies_in_r²SCAN_eV": ["O bonded to 2 Hf, 0.0 Å deep: 534.35", "Hf bonded to 6 O, 1.4 Å deep: 21.67", "O bonded to 3 Hf, 0.5 Å deep: 535.17", "Hf bonded to 7 O, 1.4 Å deep: 21.33", "O bonded to 4 Hf, 2.2 Å deep: 535.37", "O bonded to 3 Hf, 1.0 Å deep: 535.04", "O bonded to 3 Hf, 2.5 Å deep: 535.28"], "structure": {"about": "In Å, with z along the outward normal. The atoms with lines are numbered, and the rest of the species and the slab's nearest atoms follow.", "cell_ang": [[11.87, 0.0, 0.0], [-4.945, 11.033, 0.0], [0.0, 0.0, 20.0]], "atoms": ["O1 0.00 0.00 0.00", "O2 1.30 -0.09 0.71", "Hf3 -0.16 1.90 -1.83", "O4 -1.35 2.75 -0.23", "Hf5 2.73 0.07 -1.13", "H 1.36 -1.06 0.84", "H -1.45 2.10 0.48", "O 4.26 -0.84 -0.29", "O 1.62 -1.99 -0.94", "O 3.65 -0.74 -2.78", "O -1.57 0.42 -1.80", "O 1.64 2.01 -0.84", "O 4.04 1.73 -1.22", "Hf -2.95 3.72 -1.29", "O 0.93 0.13 -2.50", "Hf -0.32 -1.39 -1.66", "O 0.08 2.05 -4.03", "O 0.73 3.90 -2.28", "O -1.89 3.01 -2.79", "O -1.57 5.31 -1.20", "O -4.06 1.87 -0.86", "Hf 5.29 -1.67 -1.74", "O -2.26 -1.92 -1.22", "Hf 2.80 3.51 -1.51", "Hf 0.58 0.06 -4.60", "Hf 1.07 3.99 -4.36", "Hf -1.98 2.46 -4.80"]}, "run_times": ["the ground state of a slab in VASP, in PBEsol and then r²SCAN and then HSE06, with its answer to a field (112 atoms): 3,655 s on 16 vCPUs (AMD EPYC).", "a core hole of a slab in VASP, in PBEsol and then r²SCAN and then HSE06, 5 runs (112 atoms): 1,412 to 2,143 s each on 16 vCPUs (AMD EPYC, Intel Xeon)."]}